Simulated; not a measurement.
{"material": "amorphous SiO₂/largely crystalline HfO₂ with an oxide layer of 75% Al and 25% Sc", "family": "dipole layers between amorphous silica and largely crystalline hafnia", "design": {"dopant": "Sc", "codopant": "Al", "share": 75}, "added_cations_1e14_per_cm2": {"Al": 5.44, "Sc": 1.81}, "method": "Learned potentials made this structure. NEP89 quenched the two films, and PET-MAD relaxed them, and then, with every mass set to 25 u, melted the middle of the stack at 5000 K, held it at 3200 K for 4.5 ps, cooled it to 1400 K in 9 ps and then to 100 K, and relaxed it. r²SCAN at 500 eV (PAW, Γ point, dipole correction) then relaxed it for up to 12 steps, towards 0.12 eV/Å. Atoms tagged 0 stayed where the potentials put them, and those tagged 2 moved as one body. The undoped stacks' and crystalline oxides' values were calculated beforehand in the DFT code, with the same PAW files. A threshold shift is the vacuum step of a blank, which is the same stack with a layer of HfO₂, less this stack's.", "check_against_measurements": "This method missed its check: for six elements, differences between mean shifts were 0.32 V off, where 0.25 was allowed and predicting no change gives 0.44. That supports a large change's direction, and not its size. The other quantities are unchecked. Measured with Al alone, in other stacks: +40 mV for each 10¹⁴/cm² (Suarez-Segovia et al., IEEE Electron Device Letters), and +0.12 V for 0.56 nm of its oxide (Zheng et al., IEEE Transactions on Electron Devices, 2022). Measured with Sc alone, in other stacks: −0.05 V for a whole film of its oxide, with fixed charge taken out (Adachi et al., ECS Transactions 11(4), 157, 2007).", "limits": "There is no silicon channel, gate metal or fixed charge, and the layer was put at the interface by hand. The potentials have no explicit long-range electrostatics. PET-MAD's energies favour large dipoles more than r²SCAN's do, so it probably exaggerates differences between layers. The slab's free faces can set its gap. The melt's height is fixed by an assumed volume for each oxide, which the added thickness mostly repeats.", "note": "This is one small glass. Its step scatters from glass to glass by 0.6 to 1.2 V, depending on the layer, so only the mean of many is a prediction. A state's shares are as the DFT code divides it among the atoms, and another division would give other shares.", "zero_of_the_shifts": "The blank only adds HfO₂ to HfO₂, which should shift nothing, yet its vacuum step lies 0.26 ± 0.05 V from that of the stack with no layer, for an unknown cause. So the zero of these shifts is unsure by about that much, and those from the blank were mostly more negative than the measured ones.", "threshold_shift_of_all_cells_V": {"mean": 0.098, "standard_error": 0.076, "cells": 128, "mean_from_the_stack_with_no_layer": 0.363}, "r2SCAN": {"vacuum_step_hafnia_less_silica_eV": -1.734, "slab_gap_eV": 4.373, "highest_filled_state_shares": {"O": 0.95, "Si": 0.0, "Hf": 0.04, "Al": 0.0, "Sc": 0.01}, "lowest_empty_state_shares": {"O": 0.42, "Si": 0.0, "Hf": 0.58, "Al": 0.0, "Sc": 0.01}, "threshold_shift_V": 0.346, "largest_force_left_eV_per_angstrom": 0.068, "dopants": {"Al": {"effective_coordination_number": 4.29, "oxygen_bond_angstrom": 1.79, "share_of_its_oxygens_on_Si": 0.35, "share_of_its_oxygens_on_Hf": 0.65}, "Sc": {"effective_coordination_number": 4.43, "oxygen_bond_angstrom": 2.053, "share_of_its_oxygens_on_Si": 0.2, "share_of_its_oxygens_on_Hf": 0.7}}, "Si_O_Si_bridges": 44, "oxygens_on_one_Si": 8, "O_O_bonds": 0}, "structure_from_the_learned_potentials": {"cell_angstrom": [10.5, 10.5, 28.0], "elements": "O O O Si O O Si Si O O O O O O Si O O Si Si O O O Si O O Si Si Si Si O O O Si Si O O O O O O O O O Si O Si O O O O O O Si Si Si O Si O Si O Si O O Si O Si Si O O O O O O O Hf O O O Hf O O O Hf O O O O Hf Hf Hf O Hf Hf Hf O Hf Hf O Hf O Hf Hf O O O Hf Hf O O O O O Hf O O O Hf O O O Hf Hf O Hf O Hf Hf O O O O O O O O O Hf O O O O O O O O O O O O O Al Al Al O Al O Al O O Al Sc Sc O O", "tags": "00101011101100111000011000001111010101111000110011001100011111110000110021212221121112122211212111211121221221111212221222212111111222112222121211111111111111111111", "positions_angstrom": [[1.993, 1.491, 8.714], [4.124, 2.274, 7.317], [2.246, 9.424, 11.89], [9.264, 4.665, 5.793], [8.106, 0.86, 10.374], [5.684, 2.677, 5.286], [6.148, 9.986, 8.67], [5.338, 4.017, 9.963], [8.976, 2.993, 9.239], [8.797, 4.752, 7.348], [7.567, 9.214, 12.262], [0.812, 5.788, 9.585], [2.145, 7.383, 7.778], [10.11, 0.345, 8.47], [5.944, 5.533, 12.372], [10.171, 8.828, 12.14], [3.871, 3.531, 9.406], [0.971, 0.713, 7.707], [4.201, 2.12, 5.712], [4.209, 0.537, 5.349], [8.827, 8.846, 5.803], [2.934, 8.483, 14.238], [9.424, 1.441, 9.607], [0.707, 1.694, 6.424], [6.186, 9.282, 5.782], [2.077, 8.446, 6.545], [9.853, 7.606, 6.113], [4.667, 9.713, 6.17], [6.597, 1.36, 10.734], [9.046, 9.286, 14.501], [7.123, 4.539, 19.261], [6.542, 4.579, 8.935], [0.854, 7.152, 8.742], [8.856, 4.659, 12.736], [7.365, 2.613, 7.417], [4.985, 5.085, 11.13], [4.688, 10.034, 7.759], [3.793, 0.215, 13.758], [1.447, 6.919, 11.905], [0.859, 8.386, 9.827], [4.804, 8.928, 12.126], [10.065, 7.369, 7.739], [2.804, 2.816, 5.139], [7.881, 3.848, 8.334], [5.765, 0.82, 9.47], [10.281, 1.859, 12.345], [1.689, 9.894, 7.149], [1.978, 3.761, 7.416], [9.719, 5.564, 11.694], [6.399, 7.017, 11.961], [3.549, 8.567, 5.869], [7.71, 10.076, 7.806], [3.478, 9.299, 12.924], [0.773, 5.582, 11.211], [2.926, 2.761, 8.284], [8.186, 3.61, 5.12], [1.425, 3.113, 6.03], [6.291, 8.851, 9.889], [8.994, 9.62, 12.893], [9.344, 0.676, 12.921], [6.276, 8.55, 11.522], [9.344, 3.145, 12.566], [6.062, 0.843, 12.146], [1.05, 8.424, 11.427], [9.304, 6.249, 5.376], [7.235, 2.443, 5.794], [7.643, 9.903, 6.195], [7.726, 0.898, 5.504], [7.296, 4.676, 12.364], [1.592, 4.297, 11.601], [0.268, 4.088, 5.46], [0.856, 7.983, 5.561], [8.447, 4.734, 22.828], [9.822, 8.373, 19.302], [1.903, 2.981, 22.452], [3.8, 1.535, 16.313], [8.444, 1.235, 22.823], [0.431, 9.983, 21.066], [9.818, 8.232, 21.353], [7.062, 0.664, 18.935], [9.534, 1.407, 19.185], [0.429, 2.984, 21.064], [3.494, 6.572, 18.636], [0.044, 1.565, 10.763], [4.153, 4.672, 19.203], [3.154, 9.989, 20.868], [4.453, 8.459, 19.294], [1.903, 9.982, 22.454], [1.904, 6.481, 22.447], [7.154, 6.482, 22.455], [7.16, 8.644, 18.172], [3.963, 2.933, 18.214], [4.569, 8.234, 21.35], [5.588, 9.933, 18.294], [3.198, 8.234, 22.82], [2.625, 9.892, 18.908], [8.786, 9.976, 18.617], [6.161, 7.82, 15.208], [7.15, 2.982, 22.452], [6.197, 0.018, 16.377], [0.156, 1.947, 17.249], [0.329, 7.335, 17.815], [0.754, 1.233, 22.88], [1.245, 0.459, 18.168], [3.198, 4.732, 22.818], [9.817, 1.232, 21.352], [2.75, 10.491, 15.652], [6.006, 8.236, 22.88], [5.679, 2.981, 21.062], [5.954, 2.599, 17.592], [3.719, 9.624, 17.209], [5.618, 2.423, 14.592], [7.668, 2.67, 18.823], [3.156, 6.484, 20.864], [8.863, 3.2, 17.339], [5.682, 6.484, 21.066], [4.565, 1.232, 21.352], [0.756, 4.735, 22.878], [5.421, 6.549, 17.908], [8.405, 9.983, 20.869], [7.152, 9.982, 22.452], [9.815, 4.733, 21.353], [8.448, 8.232, 22.826], [7.342, 6.272, 18.512], [0.756, 8.23, 22.878], [9.281, 4.934, 16.174], [2.051, 4.639, 16.36], [1.184, 1.992, 13.086], [4.252, 1.005, 19.13], [0.887, 0.737, 15.596], [9.357, 8.526, 16.866], [8.404, 6.482, 20.87], [0.432, 6.482, 21.058], [6.005, 4.732, 22.877], [4.158, 4.157, 16.318], [1.702, 5.695, 18.133], [4.568, 4.732, 21.348], [6.003, 1.232, 22.878], [3.15, 2.978, 20.865], [3.196, 1.234, 22.828], [7.362, 5.605, 16.573], [8.401, 2.986, 20.868], [1.94, 8.056, 18.844], [5.684, 9.984, 21.059], [2.023, 3.017, 17.718], [5.226, 5.297, 13.855], [0.336, 3.604, 15.967], [3.288, 6.617, 16.317], [8.994, 5.157, 14.257], [2.549, 4.347, 14.367], [10.22, 9.79, 15.83], [4.325, 3.837, 14.46], [2.191, 3.38, 12.909], [9.407, 5.932, 18.03], [5.589, 1.658, 16.149], [1.272, 8.813, 16.152], [4.92, 1.534, 13.207], [0.676, 6.288, 15.819], [6.23, 2.908, 10.717], [2.051, 7.432, 15.366], [7.463, 8.94, 15.885], [5.439, 6.195, 15.91], [3.889, 2.891, 12.89], [9.215, 0.451, 16.823]]}, "structure_after_r2SCAN": {"cell_angstrom": [10.5, 10.5, 28.0], "elements": "O O O Si O O Si Si O O O O O O Si O O Si Si O O O Si O O Si Si Si Si O O O Si Si O O O O O O O O O Si O Si O O O O O O Si Si Si O Si O Si O Si O O Si O Si Si O O O O O O O Hf O O O Hf O O O Hf O O O O Hf Hf Hf O Hf Hf Hf O Hf Hf O Hf O Hf Hf O O O Hf Hf O O O O O Hf O O O Hf O O O Hf Hf O Hf O Hf Hf O O O O O O O O O Hf O O O O O O O O O O O O O Al Al Al O Al O Al O O Al Sc Sc O O", "tags": "00101011101100111000011000001111010101111000110011001100011111110000110021212221121112122211212111211121221221111212221222212111111222112222121211111111111111111111", "positions_angstrom": [[1.993, 1.491, 8.714], [4.124, 2.274, 7.317], [2.384, 9.398, 11.813], [9.264, 4.665, 5.793], [8.142, 0.861, 10.357], [5.684, 2.677, 5.286], [6.161, 9.982, 8.653], [5.344, 4.003, 9.955], [8.982, 3.002, 9.239], [8.797, 4.752, 7.348], [7.688, 9.18, 12.215], [0.843, 5.778, 9.56], [2.145, 7.383, 7.778], [10.11, 0.345, 8.47], [6.054, 5.51, 12.312], [10.314, 8.836, 12.138], [3.871, 3.529, 9.408], [0.971, 0.713, 7.707], [4.201, 2.12, 5.712], [4.209, 0.537, 5.349], [8.827, 8.846, 5.803], [3.018, 8.447, 14.175], [9.446, 1.452, 9.593], [0.707, 1.694, 6.424], [6.186, 9.282, 5.782], [2.077, 8.446, 6.545], [9.853, 7.606, 6.113], [4.667, 9.713, 6.17], [6.632, 1.35, 10.696], [9.174, 9.226, 14.446], [7.271, 4.448, 19.179], [6.54, 4.569, 8.929], [0.854, 7.152, 8.742], [8.944, 4.641, 12.696], [7.365, 2.613, 7.417], [5.034, 5.091, 11.114], [4.688, 10.034, 7.759], [3.894, 0.174, 13.71], [1.553, 6.9, 11.859], [0.89, 8.385, 9.813], [4.927, 8.841, 12.145], [10.065, 7.369, 7.739], [2.804, 2.816, 5.139], [7.881, 3.848, 8.334], [5.798, 0.828, 9.432], [10.367, 1.84, 12.317], [1.689, 9.894, 7.149], [1.978, 3.761, 7.416], [9.811, 5.562, 11.68], [6.548, 6.977, 11.894], [3.549, 8.567, 5.869], [7.71, 10.076, 7.806], [3.589, 9.262, 12.878], [0.856, 5.567, 11.181], [2.926, 2.761, 8.284], [8.186, 3.61, 5.12], [1.425, 3.113, 6.03], [6.33, 8.851, 9.87], [9.104, 9.6, 12.855], [9.415, 0.665, 12.893], [6.387, 8.519, 11.49], [9.457, 3.136, 12.568], [6.126, 0.767, 12.09], [1.163, 8.41, 11.395], [9.304, 6.249, 5.376], [7.235, 2.443, 5.794], [7.643, 9.903, 6.195], [7.726, 0.898, 5.504], [7.393, 4.63, 12.284], [1.674, 4.277, 11.55], [0.268, 4.088, 5.46], [0.856, 7.983, 5.561], [8.63, 4.638, 22.738], [9.977, 8.288, 19.221], [2.085, 2.885, 22.362], [3.948, 1.445, 16.253], [8.627, 1.138, 22.734], [0.614, 9.886, 20.977], [10.0, 8.135, 21.263], [7.22, 0.58, 18.859], [9.712, 1.315, 19.095], [0.612, 2.887, 20.975], [3.65, 6.477, 18.558], [0.084, 1.571, 10.728], [4.302, 4.578, 19.113], [3.337, 9.893, 20.779], [4.618, 8.378, 19.208], [2.086, 9.886, 22.364], [2.086, 6.384, 22.358], [7.337, 6.386, 22.366], [7.305, 8.563, 18.075], [4.102, 2.834, 18.136], [4.752, 8.138, 21.26], [5.739, 9.854, 18.199], [3.38, 8.138, 22.73], [2.784, 9.79, 18.829], [8.931, 9.889, 18.538], [6.256, 7.773, 15.154], [7.333, 2.885, 22.363], [6.345, -0.046, 16.291], [0.303, 1.862, 17.15], [0.48, 7.252, 17.75], [0.937, 1.137, 22.79], [1.447, 0.382, 18.04], [3.38, 4.635, 22.728], [10.0, 1.136, 21.263], [2.872, 10.406, 15.603], [6.189, 8.14, 22.791], [5.862, 2.885, 20.972], [6.102, 2.516, 17.511], [3.869, 9.525, 17.13], [5.732, 2.378, 14.514], [7.818, 2.583, 18.736], [3.339, 6.388, 20.774], [9.01, 3.11, 17.255], [5.865, 6.388, 20.976], [4.747, 1.135, 21.263], [0.939, 4.639, 22.788], [5.566, 6.465, 17.838], [8.588, 9.886, 20.779], [7.335, 9.886, 22.362], [9.998, 4.636, 21.263], [8.63, 8.136, 22.736], [7.491, 6.182, 18.428], [0.939, 8.133, 22.789], [9.424, 4.856, 16.106], [2.191, 4.553, 16.273], [1.293, 1.952, 13.017], [4.416, 0.912, 19.051], [1.009, 0.648, 15.496], [9.508, 8.432, 16.795], [8.587, 6.386, 20.78], [0.614, 6.385, 20.969], [6.188, 4.636, 22.787], [4.285, 4.071, 16.233], [1.86, 5.61, 18.043], [4.751, 4.636, 21.258], [6.186, 1.135, 22.789], [3.333, 2.882, 20.775], [3.379, 1.138, 22.738], [7.507, 5.539, 16.506], [8.584, 2.89, 20.778], [2.091, 7.963, 18.791], [5.866, 9.887, 20.97], [2.167, 2.937, 17.63], [5.355, 5.258, 13.797], [0.476, 3.526, 15.876], [3.428, 6.54, 16.225], [9.066, 5.146, 14.212], [2.677, 4.308, 14.277], [10.358, 9.701, 15.767], [4.45, 3.792, 14.373], [2.302, 3.337, 12.828], [9.564, 5.841, 17.962], [5.73, 1.589, 16.061], [1.412, 8.731, 16.108], [5.013, 1.489, 13.149], [0.812, 6.213, 15.741], [6.222, 2.888, 10.72], [2.183, 7.357, 15.301], [7.602, 8.856, 15.811], [5.582, 6.123, 15.834], [3.998, 2.846, 12.812], [9.357, 0.358, 16.754]]}, "run_times": ["melt and quench of 2 cells with the learned potential PET-MAD, 64 runs (164 atoms): 2,439 to 7,395 s each on 4 vCPUs (AMD EPYC, Intel Xeon).", "r²SCAN relaxation, 128 runs (164 atoms): 96 to 941 s each on 16 vCPUs (AMD EPYC, Intel Xeon).", "HSE06 single point, 4 runs (164 atoms): 360 to 808 s each on 16 vCPUs (AMD EPYC, Intel Xeon)."]}